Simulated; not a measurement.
{"formula": "Cs2Co3FeF12", "space_group": "R-3m", "property": "band gap", "method": {"name": "HSE06, without phonons or spin–orbit coupling", "program": "dft", "known_error": "In our tests HSE06 and r²SCAN disagreed on which magnets are half-metals, as on Co₂MnSi and Co₂FeSi, and we have no test of one spin's gap against measurement."}, "notes": ["HSE06 exaggerates a metal's splitting of the spins, and can make a half-metal of one that really has no such gap, or no moments.", "The calculation keeps the crystal's symmetry, so it could miss a gap that needs orbitals or charges to order, or atoms to pair.", "The remaining notes are on the crystal's structure and ground state.", "r²SCAN+U can choose the wrong magnetic order, or give one to a crystal that really has none."], "caution": "Some of these results are doubtful; see the notes after them.", "values": {"band_gap_eV": 0.0, "gap_of_one_spin_eV": 3.81, "sizes_of_the_largest_moments_within_atomic_spheres_μB": {"Fe": 4.11, "Co": 2.87, "F": 0.1}}, "structure": {"cell": {"a": 7.312, "c": 18.201}, "sites": [["Cs", "6c", 0, 0, 0.378], ["Co", "9d", 0.5, 0, 0.5], ["Fe", "3a", 0, 0, 0], ["F", "18h", 0.1264, 0.8736, 0.9405], ["F", "18h", 0.1293, 0.8707, 0.191]], "relaxed_in": "r²SCAN+U (U = 2.3 eV on Co and 2.5 eV on Fe)", "starting_structure": "a guess, made by putting other elements into another crystal's structure, and relaxing or resizing it with learned potentials"}, "ground_state": {"method": "r²SCAN+U", "program": "dft", "energy_above_hull_meV_per_atom": 1, "band_gap_eV": 0.0, "magnetic_order": "ferrimagnetic"}, "notes_on_the_results": {"notes": ["The bands touch, cross or nearly do, so any gap is under 0.05 eV.", "The band edges aren't followed once the gap has closed, so how far the bands overlap or have crossed is unknown.", "It is a half-metal in HSE06: the majority spin has a gap of 3.81 eV, with the Fermi level about 1.4 eV above the gap's lower edge.", "HSE06's state is the lower of two that were found with the d or f orbitals filled differently, by 5 meV per atom.", "In r²SCAN+U it is a half-metal too.", "The remaining notes are on the crystal's structure and ground state.", "The ground state's Fermi level lies about 0.3 eV below a gap of about 1.6 eV, with 1 hole between them for every 18 atoms.", "The crystal comes out as a metal with its U, which suits insulators: a U favours moments, and an order of charges or orbitals that would open a gap can be missed."]}, "run_times": {"this_property": ["HSE06 single point with band energies (18 atoms, 4×4×4 k-mesh, bands at 1 k-point, spin-polarised): 1.7 min on 16 vCPUs (Intel Xeon).", "HSE06 single point with band energies (18 atoms, 4×4×4 k-mesh, bands at 1 k-point, spin-polarised): 69 s on 32 vCPUs (Intel Xeon).", "PBEsol+U single point, 2 runs (18 atoms, 2×2×2 k-mesh, spin-polarised): 6 to 9 s each on 4 vCPUs (Intel Xeon).", "PBEsol+U search for the lowest filling of the orbitals (18 atoms, 2×2×2 k-mesh, spin-polarised, light settings): 4.0 min on 4 vCPUs (Intel Xeon).", "Together these used 82 vCPU-minutes."]}}